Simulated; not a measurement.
{"formula": "Li2GeO3", "space_group": "Cmc2_1", "property": "the electronic and static permittivities, Born charges and optical vibrations at Γ", "method": {"name": "the dielectric response, starting from the crystal as relaxed in LDA", "program": "our DFT code", "run_in": "LDA", "as_run": ["Our DFT code calculated the response to a field and the vibrations at Γ by perturbation theory in LDA, for the relaxed crystal."], "by_quantity": ["birefringence: LDA, of the electrons alone, at long wavelengths; in size", "refractive index: LDA, of the electrons alone, at long wavelengths"], "in_general": "Perturbation theory gives the electronic permittivity and, except in most magnets, the Born charges. Where it can't take the ground state's functional, another stands in. Harmonic vibrations give the ions' part. Against measurements, r²SCAN's electronic permittivity was typically 5% off (HSE06's 2%), at worst 31% high or 66% low, and the top frequency 3%. Across 120 crystals, r²SCAN's static permittivity was typically 4% off below 20, and 21% above. Our DFT code gives the electrons' response and force constants. A repeat uses VASP. Our own scripts take slopes where runs give only forces or Berry phases, impose symmetry and sum rules, find the modes, and apply Gonze and Lee's formulas."}, "notes": ["Our DFT code calculated the response to a field and the vibrations at Γ by perturbation theory in LDA, for the relaxed crystal."], "structure": {"cell": {"a": 9.446, "b": 5.361, "c": 4.783}, "sites": [["Li", "8b", 0.1753, 0.1597, 0], ["Ge", "4a", 0, 0.3187, 0.4927], ["O", "4a", 0, 0.3614, 0.8683], ["O", "8b", 0.155, 0.1788, 0.3962]], "relaxed_in": "LDA", "starting_structure": "a measured one from the Crystallography Open Database"}, "values": {"electronic_permittivity": 3.08, "static_permittivity": 6.6, "refractive_index": 1.756, "birefringence": 0.042, "lowest_optical_vibration_at_Γ_in_cm⁻¹": 151, "highest_vibration_at_Γ_without_the_longitudinal_shift_in_cm⁻¹": 806, "highest_vibration_at_Γ_with_the_longitudinal_shift_in_cm⁻¹": 899}, "notes_on_the_results": {"notes": ["Electronic permittivity ε∞, with the ions held: 3.03 along a, 3.04 along b and 3.18 along c, with a mean of 3.08. Well below the gap and above the vibrations, the mean gives a refractive index of 1.756, and the birefringence is 0.042.", "Born charges in e, as means over directions: Li +1.02, Ge +3.06 (principal values +2.78, +3.03 and +3.36), O1 −1.83 (principal values −2.73, −1.58 and −1.17), O2 −1.64 (principal values −2.00, −1.47 and −1.43). For a shift and a field along c they are +1.01, +3.36, −2.39 and −1.49.", "Static permittivity, with the ions free and the cell held: 5.79 along a, 6.18 along b and 7.70 along c, with a mean of 6.56. Of the 3.47 that the ions add to the mean, 0.39 comes from the vibration at 388 cm⁻¹ (kinetic energy 51% O and 44% Li), 0.39 from that at 360 cm⁻¹ (63% Li, 20% O and 17% Ge) and 0.32 from that at 460 cm⁻¹ (73% Li and 26% O). The lowest vibration that adds 0.1 or more is at 264 cm⁻¹ (43% O, 34% Ge and 22% Li), and adds 0.18. The polar vibrations' mean frequency, weighted by what each adds and taken over inverse squares, is 420 cm⁻¹.", "Optical vibrations at Γ, without the longitudinal shift, run from 151 to 806 cm⁻¹, and number 33. The lowest one's kinetic energy is 63% Ge and 31% O, and the highest one's 79% O and 21% Ge. With the field that a long polar wave brings, the highest frequency in any direction is 899 cm⁻¹, and that vibration's kinetic energy is 74% O and 19% Ge."]}, "run_times": {"this_calculation": ["Our DFT code, LDA DFPT Γ-point phonons, permittivity and Born charges with their ground state (12 atoms, 96 k-points, 384-point k-mesh for the field's response in a reduced basis): 60 s on 16 vCPUs (Intel Xeon)."]}}